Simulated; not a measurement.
{"formula": "SrAg4Sn2", "space_group": "P4_2/mnm", "property": "plasma frequency and Fermi velocity", "method": {"name": "r²SCAN", "program": "The DFT code and BoltzTraP2 26.3.1", "known_error": "In our tests on 28 metals, its plasma frequencies missed the measured ones by 13% in the median and were mostly too high, most of all in the magnets Fe and FeSn, at 1.7 and 2.6 times the measured."}, "notes": ["BoltzTraP2 interpolated the bands from 2958 irreducible k-points. The sums over the Fermi surface are at 300 K, without spin–orbit coupling. The plasma frequency is Drude's, unscreened. All electrons are taken to have one mean free path λ, which isn't calculated. Correlations that make electrons heavier are left out."], "structure": {"cell": {"a": 8.389, "c": 4.532}, "sites": [["Sr", "2a", 0, 0, 0], ["Ag", "8i", 0.1482, 0.5921, 0], ["Sn", "4f", 0.2838, 0.2838, 0]], "relaxed_in": "r²SCAN", "starting_structure": "a calculated one from the Alexandria database"}, "values": {"plasma_frequency_eV": 4.23, "rms_fermi_velocity_1e5_m_per_s": 5.7, "resistivity_times_mean_free_path_1e-16_ohm_m2": 16.9, "lowest_plasma_frequency_eV": 3.83, "highest_plasma_frequency_eV": 4.93, "resistivity_times_mean_free_path_along_best_axis_1e-16_ohm_m2": 13.2, "resistivity_times_mean_free_path_along_worst_axis_1e-16_ohm_m2": 19.6}, "ground_state": {"method": "r²SCAN", "program": "dft", "energy_above_hull_meV_per_atom": 71, "magnetic_order": "none"}, "notes_on_the_results": {"notes": ["The plasma frequency is 3.83 eV in the ab plane and 4.93 along c, with a root mean square of 4.23. On their own k-mesh, these sums have 0.48 states per eV and atom at the Fermi level.", "The resistivity times λ is 19.6 × 10⁻¹⁶ Ω m² in the ab plane and 13.2 along c, with a harmonic mean of 16.9."]}, "run_times": {"this_property": ["r²SCAN single point with band energies, 15 runs (14 atoms, 160 k-points): from 13 s (bands at 36 k-points) to 2.0 min (bands at 740 k-points) on 16 vCPUs, summing to 14 min.", "BoltzTraP2, band interpolation and Boltzmann transport, 6 runs (14 atoms, 6 bands): from 4 s (36 irreducible k-points) to 66 s (2,958 irreducible k-points) on 4 vCPUs (AMD EPYC), summing to 96 s.", "Together these used 3.7 vCPU-hours."]}}